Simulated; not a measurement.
{"formula": "SrCrO4", "space_group": "P2_1/c", "property": "the band gap in LAK, TASK, mTASK or HLE17, semilocal stand-ins for a hybrid", "method": {"name": "a meta-GGA made for gaps, starting from the crystal as relaxed in r²SCAN", "program": "VASP 6.6.1", "settings": {"functional": "mTASK"}, "run_in": "mTASK", "in_general": "Each meta-GGA is self-consistent on the ground state's structure and magnetic order, without spin–orbit coupling. Against measured gaps, our mean signed errors for s–p semiconductors and for insulators over 4.5 eV were: TASK +0.1 and −0.5 eV, mTASK +0.4 and +0.5, LAK −0.2 and −2.4, HLE17 −0.3 and −1.7, and r²SCAN −0.6 and −2.5. All were low for oxides with empty d shells, and TASK averaged −0.7 in oxides and fluorides. VASP gives the levels, and our own scripts find the band edges. Any check in GPAW calls Libxc through a wrapper of our own for LAK and HLE17, and makes some of its PAW files afresh."}, "structure": {"cell": {"a": 6.734, "b": 7.392, "c": 8.595, "beta": 126.57}, "sites": [["Sr", "4e", 0.1709, 0.1578, 0.2731], ["Cr", "4e", 0.3119, 0.6652, 0.1971], ["O", "4e", 0.1199, 0.6618, 0.6197], ["O", "4e", 0.2003, 0.5046, 0.2568], ["O", "4e", 0.33, 0.6019, 0.0238], ["O", "4e", 0.4071, 0.2202, 0.1217]], "relaxed_in": "r²SCAN", "starting_structure": "a measured one from the Crystallography Open Database"}, "values": {"band_gap_in_mTASK_in_eV": 3.56, "excess_of_the_least_direct_gap_over_the_band_gap_in_mTASK_in_eV": 0.02}, "notes_on_the_results": {"notes": ["Band gap in mTASK, by VASP, on the structure that r²SCAN gave: 3.56 eV, indirect, from the zone-boundary point k = (0.5, 0, 0) to a point near k = (0.2, 0, −0.6). The least direct gap is 3.58 eV, at the zone-boundary point k = (0.5, 0, 0). Here k is in the reciprocal axes of the conventional cell.", "Band gap in r²SCAN itself, by our DFT code in the ground state: 3.12 eV, indirect, from the zone-boundary point k = (0.5, 0, 0) to a point near k = (0.1, 0.17, 0.13)."]}, "run_times": {"this_calculation": ["VASP, mTASK ground state and band-edge search (24 atoms, 36 k-points): 24 min on 16 vCPUs (AMD EPYC)."]}}